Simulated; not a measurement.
{"formula": "ZnHCl", "space_group": "P2_1/c", "property": "band gap", "method": {"name": "HSE06, without phonons or spin–orbit coupling, but for the values that name the coupling", "program": "dft"}, "notes": ["HSE06's band edges were sought on its k-mesh, at points where the ground state's bands lie at or near their edges, and where its own levels pointed to a narrower gap. So a place that symmetry doesn't fix is usually taken from those bands, and is only rough.", "Coordinates of k are in the reciprocal axes of the conventional cell."], "caution": "The crystal's structure or ground state is in some doubt; see the notes after the results.", "values": {"band_gap_eV": 5.13, "gap_type": "indirect", "valence_top_at": "zone-boundary point k = (0.5, 0, 0)", "conduction_bottom_at": "near k = (0.5, 0.21, 0)", "least_direct_gap_eV": 5.23, "least_direct_gap_at": "near k = (0.49, 0.17, 0)", "band_gap_with_spin_orbit_eV": 5.13}, "structure": {"cell": {"a": 6.371, "b": 4.763, "c": 7.242, "beta": 106.14}, "sites": [["Zn", "4e", 0.125, 0.1259, 0.2812], ["H", "4e", 0.1156, 0.7202, 0.7757], ["Cl", "4e", 0.333, 0.2446, 0.5831]], "relaxed_in": "r²SCAN+rVV10", "starting_structure": "a calculated one from the Alexandria database"}, "ground_state": {"method": "r²SCAN+rVV10", "program": "dft", "energy_above_hull_meV_per_atom": 43, "band_gap_eV": 4.18, "magnetic_order": "none"}, "notes_on_the_results": {"notes": ["At their nearest, the two edges' k-points lie 0.28 Å⁻¹ apart.", "Spin–orbit coupling doesn't change the gap in r²SCAN on this structure, and so is taken not to change HSE06's.", "The remaining notes are on the crystal's structure and ground state.", "The crystal's relaxation moved far from the starting structure."], "on_the_method": {"known_error": "In our tests on ten ionic halides to which it gave 4 to 6 eV, HSE06 was 1.1 to 2.6 eV narrower than the measured band gap."}}, "run_times": {"this_property": ["HSE06 single point with band energies (12 atoms, 24 k-points, bands at 5 k-points): 20 s on 16 vCPUs (Intel Xeon).", "r²SCAN single point, 2 runs (12 atoms): 7 s (48 k-points) and 13 s (180 k-points) on 4 vCPUs (Intel Xeon).", "r²SCAN single point with band energies (12 atoms, 48 k-points, bands at 100 k-points): 8 s on 16 vCPUs (Intel Xeon).", "r²SCAN single point with band energies, 2 runs (12 atoms, 48 k-points): 11 s (bands at 25 k-points) and 15 s (bands at 54 k-points) on 4 vCPUs (Intel Xeon).", "r²SCAN+SOC single point with band energies (12 atoms, 48 k-points, with a search for the band edges over many further k-points): 11 s on 16 vCPUs (Intel Xeon).", "Together these used 13 vCPU-minutes.", "Of these, the runs added for a study of the band edges with spin–orbit coupling (methods run: r²SCAN, r²SCAN+SOC) used 8.1 vCPU-minutes.", "A calculation may also rest on runs that weren't added for it."]}}